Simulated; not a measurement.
{"formula": "SrAs2S4", "space_group": "P1", "property": "band gap", "method": {"name": "HSE06, without phonons or spin–orbit coupling, but for the values that name the coupling", "program": "dft", "known_error": "In our tests on 150 semiconductors to which it gave 1 to 4 eV, HSE06 missed the measured gap by 0.3 eV on average, and was up to about 1 eV too narrow in ionic ones."}, "notes": ["HSE06's band edges were sought on its k-mesh, at points where the ground state's bands lie at or near their edges, and where its own levels pointed to a narrower gap. So a place that symmetry doesn't fix is usually taken from those bands, and is only rough.", "Coordinates of k are in the reciprocal axes of the conventional cell."], "caution": "The crystal's structure or ground state is in some doubt; see the notes after the results.", "values": {"band_gap_eV": 2.09, "gap_type": "indirect", "valence_top_at": "near k = (0.13, 0.05, −0.52)", "conduction_bottom_at": "near k = (0.41, −0.2, 0.47)", "least_direct_gap_eV": 2.19, "least_direct_gap_at": "near k = (0.41, −0.2, 0.47)", "band_gap_with_spin_orbit_eV": 2.07}, "structure": {"cell": {"a": 5.603, "b": 5.899, "c": 5.853, "alpha": 102.33, "beta": 92.82, "gamma": 108.13}, "sites": [["Sr", "1a", 0, 0, 0], ["As", "1a", 0.427, 0.8436, 0.4466], ["As", "1a", 0.7703, 0.42, 0.2959], ["S", "1a", 0.0127, 0.8449, 0.4764], ["S", "1a", 0.3704, 0.435, 0.3946], ["S", "1a", 0.4677, 0.8957, 0.0878], ["S", "1a", 0.8062, 0.4319, 0.9321]], "relaxed_in": "r²SCAN+rVV10", "starting_structure": "a calculated one from the Materials Project"}, "ground_state": {"method": "r²SCAN+rVV10", "program": "dft", "energy_above_hull_meV_per_atom": 63, "band_gap_eV": 1.54, "magnetic_order": "none"}, "notes_on_the_results": {"notes": ["The gap with spin–orbit coupling is HSE06's, less the 0.02 eV that the coupling takes from the gap in r²SCAN on this structure.", "The remaining notes are on the crystal's structure and ground state.", "The crystal's relaxation moved far from the starting structure."]}, "run_times": {"this_property": ["HSE06 single point with band energies (7 atoms, 60 k-points, bands at 8 k-points): 28 s on 16 vCPUs (AMD EPYC).", "r²SCAN single point, 2 runs (7 atoms): 7 s (48 k-points) and 25 s (240 k-points) on 4 vCPUs (AMD EPYC).", "r²SCAN single point with band energies, 3 runs (7 atoms, 48 k-points): from 16 s (bands at 60 k-points) to 25 s (bands at 150 k-points) on 4 vCPUs (AMD EPYC), summing to 59 s.", "r²SCAN+SOC single point with band energies (7 atoms, 48 k-points, with a search for the band edges over many further k-points): 30 s on 16 vCPUs (AMD EPYC).", "Together these used 22 vCPU-minutes.", "Of these, the runs added for a study of the band edges with spin–orbit coupling (methods run: r²SCAN, r²SCAN+SOC) used 14 vCPU-minutes.", "A calculation may also rest on runs that weren't added for it."]}}